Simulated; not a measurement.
{"subject": "Diffusion of one F adatom on monolayer 1T-ZrS₂", "series": ["Adatoms on monolayer 1T-ZrS₂, in which the adatom changes", "F adatoms on free-standing monolayers, in which the monolayer changes"], "substrate": "The cell has Zr₁₆S₃₂ and one adatom, in 14.71 × 14.71 Å at 60°, and is 18.4 Å high. The sheet is free-standing, with no atom held, and its unstrained r²SCAN+rVV10 lattice constant is 3.678 Å. The clean slab was relaxed in each semilocal method, also from one random shake, which found nothing lower by over 0.02 eV.", "method": {"r²SCAN+rVV10": "Plane-wave PAW in the DFT code, with a cutoff of 570 eV (the middle of a smooth one), 2 × 2 k-points centred on Γ, Gaussian smearing of 0.01 eV extrapolated to zero, and a dipole correction. Spin is collinear, with a free moment. Each site and saddle is converged to 0.03 eV/Å on DFT's own forces, and each saddle's DFT curvature along its path is negative or nearly zero, unless a doubt says otherwise. Forces had an SCF tolerance of 1e-6 eV an atom, which is looser than the default. Each energy had the default, and the program's search for lower electronic states.", "rev-vdW-DF2": "Converged in the same way at its own lattice constant (-0.4%), with a cutoff of 510 eV. Its points began at r²SCAN+rVV10's, and it had no search of its own for other sites or paths.", "PBEsol": "Converged in the same way at its own lattice constant (-1.2%), with a cutoff of 510 eV. Its points began at r²SCAN+rVV10's, and it had no search of its own for other sites or paths.", "HSE06+D3(BJ)": "Single points on r²SCAN+rVV10's structures, at 510 eV, with the search for lower electronic states. D3 has its published weights, under which its coefficients can jump along a path, so the barriers are HSE06's without it. Only each route's highest saddle was repeated.", "search": "The learned potential PET-MAD-S v1.6.0 and then PET-OMAD-S v1.0.0, corrected to this case's 20 r²SCAN+rVV10 points, proposed the structures. From 8 unlike places it found 3 sites and traced 2 paths between sites. Exchange with the surface's atoms isn't covered. Every energy here is DFT's, but which sites a saddle joins, and the stability of each point in other directions, rest on that corrected potential.", "left_out": "The energies have no zero-point or thermal part, and no spin–orbit coupling. The cell is neutral, and the surface has no defects but those named."}, "known_errors": ["Against 87 measured barriers on flat faces, mostly of metals, r²SCAN+rVV10's median error is 26% (0.08 eV), more often too high than too low, which misses our mark of 20%. Between cases that share an adatom or a substrate and differ by over 0.1 eV, it has the right order in 169 of 186 pairs, with a mean error of 47% of the mean difference. The measurements have errors too, and those of different laboratories sometimes differ severalfold. Only 9 of them aren't on metals (Ge(001), Si(001), TiO2(110), graphene), and there the median error is 31% (0.09 eV), or 26% in PBEsol.", "Against 26 measured adsorption energies of metal atoms, nearly all on metals, r²SCAN+rVV10's median error is 26% (0.53 eV; always guessing the measured median gives 15%), and it binds too strongly in 21. That misses our mark of 10%.", "A harder search from other starts, begun on another potential, was made for 10 random cases of this sort. It changed 1 of 8 barriers by over 0.03 eV (+0.03 eV), and 1 more had a value in only one of the searches. Rearranged structures are only met by chance, and it met one over 0.1 eV below the usual search's lowest in none of those cases. In one its lowest site was 0.4 eV (15%) higher.", "In 5 random cases on sheets, a wider cell changed barriers by a mean of 0.01 eV (2% of their mean size) and at most 0.02 eV, and adsorption energies by a mean of 0.03 eV (1% of their mean size) and at most 0.08 eV. In 1 case the larger cell gave no barrier."], "meanings": "An adsorption energy is from the clean slab and the free atom, and is negative where the atom binds. A barrier for hopping is the highest saddle on the lowest route that was found from the adatom's lowest site to a copy of it, less that site's energy. A structure counts as rearranged, and not as a site, if an atom of the slab has left its place, or if the adatom lies over 2 Å below where it would touch the slab from above (by covalent radii).", "doubts": ["Some of these results are doubtful; see the notes after them."], "energies_eV": {"barrier for hopping, in the easiest direction": {"r²SCAN+rVV10": 0.724, "rev-vdW-DF2": 0.694, "PBEsol": 0.698, "HSE06": 0.767}, "adsorption energy": {"r²SCAN+rVV10": -2.52, "rev-vdW-DF2": -2.996, "PBEsol": -3.163, "HSE06+D3(BJ)": -2.019}}, "agreement_between_methods": ["The barrier for hopping spans 0.073 eV among these 4 methods, or 10% of their mean size.", "The adsorption energy spans 1.144 eV among these 4 methods, or 43% of their mean size.", "They agree on the sign of each energy that more than one of them gives."], "rates_per_second": {"about": "At 25, 100, 250 and 400 °C, for crossing one copy of that saddle from the site that its barrier counts from, by transition-state theory with no tunnelling or recrossing. Every method takes r²SCAN+rVV10's prefactors, which treat the adatom alone, on a held slab, as a quantum harmonic oscillator. The prefactors haven't been checked against measurements, and an error of 0.1 eV in a barrier changes a rate 49-fold at 25 °C and 5.6-fold at 400 °C.", "hopping, in the easiest direction": {"prefactor": "4.8e12, 4.6e12, 4.5e12, 4.5e12 (from vibrations of 5.8, 5.8 and 16.3 THz at the site, and 9.1 and 13.5 THz across the saddle)", "r²SCAN+rVV10": "2.7e0, 7.7e2, 4.8e5, 1.7e7", "rev-vdW-DF2": "8.8e0, 2.0e3, 9.4e5, 2.9e7", "PBEsol": "7.6e0, 1.7e3, 8.6e5, 2.7e7", "HSE06": "5.1e-1, 2.0e2, 1.9e5, 8.1e6", "fastest_over_slowest": "17, 9.7, 5, 3.5"}}, "routes_in_r²SCAN+rVV10": {"barrier for hopping, in the easiest direction": "Routes of this height span the whole plane. On the corrected potential one of them has 2 moves, of 2.5 and 2.5 Å, and advances by (-1.8, 3.2) Å."}, "sites_and_saddles_in_r²SCAN+rVV10": {"lowest site": {"nearest_neighbours_A": "1 Zr at 1.92", "height_over_the_clean_slab's_outermost_atom_A": 1.41, "most_displaced_atom_of_the_slab": "Zr, by 0.93 Å, with its neighbours 1 F at 1.92, 3 S at 2.60, 3 S at 2.77 Å", "adatom's_Bader_charge_e": -0.67, "adatom's_Hirshfeld_moment_muB": 0.0, "atoms_around_the_adatom_A": "F 0.00 0.00 0.00; Zr 0.00 0.00 -1.92; S 2.17 1.25 -1.21; S -2.17 1.25 -1.22; S 0.00 -2.51 -1.21; S 0.00 1.90 -3.94; S 1.65 -0.95 -3.94; S -1.65 -0.95 -3.94"}, "saddle of the hop": {"energy_over_the_lowest_site_eV": 0.724, "nearest_neighbours_A": "1 Zr at 2.01", "height_over_the_clean_slab's_outermost_atom_A": 0.71, "most_displaced_atom_of_the_slab": "Zr, by 0.73 Å", "adatom's_Bader_charge_e": -0.72, "adatom's_Hirshfeld_moment_muB": 0.03, "cell's_moment_muB": 0.49, "adatom's_rough_share_of_the_motion_along_the_path": 0.72, "atoms_around_the_adatom_A": "F 0.00 0.00 0.00; Zr 0.00 -1.42 -1.43; S 2.39 -0.59 -0.57; S -2.39 -0.58 -0.57; S -0.01 2.87 -0.54; Zr 1.84 1.59 -1.79; Zr -1.85 1.60 -1.80; S 0.00 0.48 -3.16; S 0.00 -3.78 -0.47"}, "other site 1": {"energy_over_the_lowest_site_eV": 0.266, "place": "the site above a chalcogen of the lower plane", "nearest_neighbours_A": "3 Zr at 2.27", "height_over_the_clean_slab's_outermost_atom_A": 0.15, "most_displaced_atom_of_the_slab": "Zr, by 0.52 Å", "adatom's_Bader_charge_e": -0.77, "adatom's_Hirshfeld_moment_muB": 0.0, "atoms_around_the_adatom_A": "F 0.00 0.00 0.00; Zr 1.72 0.99 -1.10; Zr 0.00 -1.99 -1.10; Zr -1.72 0.99 -1.10; S 2.23 -1.29 0.02; S -2.23 -1.29 0.02; S 0.00 2.58 0.02; S 0.00 0.00 -2.78"}}, "clean_surface": {"band_edges_on_a_Γ_centred_3x3_mesh_from_the_vacuum_eV": {"r²SCAN+rVV10": [-6.8, -5.26], "HSE06+D3(BJ)": [-7.11, -5.08]}, "the_same_at_the_k_points_of_the_adatom's_runs,_which_can_miss_the_edges": {"r²SCAN+rVV10": [-6.8, -5.27], "HSE06+D3(BJ)": [-7.11, -5.08]}}, "free_atom": {"moment_muB": {"r²SCAN+rVV10": 1.0, "rev-vdW-DF2": 1.0, "PBEsol": 1.0, "HSE06+D3(BJ)": 1.0}}, "notes_on_the_results": {"doubts": ["In r²SCAN+rVV10 the lowest site, saddle of the hop and other site 1 have partly filled or nearly touching levels, so the energy and moment there may depend on the cell and the k-mesh, and no polaron was sought.", "For the saddle of the hop, the program warned in HSE06+D3(BJ) of changed filling.", "For the lowest site, the program warned in HSE06+D3(BJ) of excitonic instability.", "For the saddle of the hop, the program warned in HSE06+D3(BJ) that the state's uneven filling of the k-points may be an artefact of exact exchange.", "In HSE06+D3(BJ) the lowest site and saddle of the hop have partly filled or nearly touching levels, so the energy and moment there may depend on the cell and the k-mesh, and no polaron was sought."]}, "run_times": ["r²SCAN+rVV10 scan of a sheet's lattice constant in the DFT code (3 atoms): 15 s on 8 vCPUs (AMD EPYC).", "r²SCAN+rVV10 relaxation of a clean slab (48 atoms): 91 s on 16 vCPUs (AMD EPYC).", "search for sites and paths on the learned potential PET-MAD-S v1.6.0 (49 atoms): 78 s on 8 vCPUs (AMD EPYC).", "r²SCAN+rVV10 single points that steer the search in the DFT code, 4 runs (49 atoms): 12 to 14 s each on one H100.", "search for sites and paths on the learned potential PET-OMAD-S v1.0.0, corrected to the DFT points so far, 3 runs (49 atoms): 99 to 125 s each on 8 vCPUs (AMD EPYC).", "r²SCAN+rVV10 points that settle a minimum, and its search for lower states, in the DFT code, 3 runs (49 atoms): 26 to 28 s each on one H100.", "r²SCAN+rVV10 points that settle a saddle, and its search for lower states, in the DFT code (49 atoms): 44 s on one H100.", "r²SCAN+rVV10 single point of a clean slab, with the search for lower states, in the DFT code (48 atoms): 13 s on one H100.", "r²SCAN+rVV10 states of a free atom in the DFT code (1 atoms): 36 s on 8 vCPUs (AMD EPYC).", "r²SCAN+rVV10 single point of a clean slab, for its band edges, in the DFT code (48 atoms): 8 s on one H200.", "r²SCAN+rVV10 single points for the adatom's vibrations in the DFT code, 2 runs (49 atoms): 18 to 25 s each on one H100.", "rev-vdW-DF2 scan of a sheet's lattice constant in the DFT code (3 atoms): 20 s on 8 vCPUs (AMD EPYC).", "rev-vdW-DF2 relaxation of a clean slab, 2 runs (48 atoms): 13 to 60 s each on 16 vCPUs (AMD EPYC).", "rev-vdW-DF2 single point of a clean slab, with the search for lower states, in the DFT code (48 atoms): 13 s on one H100.", "rev-vdW-DF2 states of a free atom in the DFT code (1 atoms): 24 s on 8 vCPUs (AMD EPYC).", "rev-vdW-DF2 points that settle a minimum, and its search for lower states, in the DFT code, 2 runs (49 atoms): 22 to 24 s each on one H100.", "rev-vdW-DF2 points that settle a saddle, and its search for lower states, in the DFT code (49 atoms): 41 s on one H100.", "PBEsol scan of a sheet's lattice constant in the DFT code (3 atoms): 11 s on 8 vCPUs (AMD EPYC).", "PBEsol relaxation of a clean slab, 2 runs (48 atoms): 12 to 39 s each on 16 vCPUs (AMD EPYC).", "PBEsol single point of a clean slab, with the search for lower states, in the DFT code (48 atoms): 10 s on one H100.", "PBEsol states of a free atom in the DFT code (1 atoms): 11 s on 8 vCPUs (AMD EPYC).", "PBEsol points that settle a minimum, and its search for lower states, in the DFT code, 2 runs (49 atoms): 20 to 22 s each on one H100.", "PBEsol points that settle a saddle, and its search for lower states, in the DFT code (49 atoms): 33 s on one H100.", "HSE06+D3(BJ) single point of a clean slab, with the search for lower states, in the DFT code (48 atoms): 34 s on one H100.", "HSE06+D3(BJ) states of a free atom in the DFT code (1 atoms): 23 s on 8 vCPUs (AMD EPYC).", "HSE06+D3(BJ) single point of a clean slab, for its band edges, in the DFT code (48 atoms): 14 s on one H200.", "HSE06+D3(BJ) single points, with the search for lower states, in the DFT code (49 atoms): 67 s on one H100."]}